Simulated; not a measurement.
{"material": "amorphous Si₀.₆B₀.₄O₁.₈ on 4H-SiC", "family": "amorphous insulators on GaN and silicon carbide", "design": {"channel": "4H-SiC", "host": "Si", "guest": "B", "share": 0.4, "nitrogen": 0}, "what": "one periodic stack of amorphous Si₀.₆B₀.₄O₁.₈ and 4H-SiC(0001), with two interfaces", "formula": "B16C120H24O84Si144", "method": "Quenched from the melt with the learned potential PET-MAD, and partly relaxed in r²SCAN with the channel's inner planes held. The barriers use this stack's line-up, HSE06 edges for the channel, and dielectric-dependent PBE0 edges for the vibrating glass. The channel is two mirrored halves, whose backs are capped with hydrogen and face each other across a gap.", "check_against_measurements": {"summary": "Barriers for holes were compared with 18 photoemission values from three groups, mostly of simple oxides on GaN. A change of insulator within one group's values was 0.63 eV off, against 1.03 eV for predicting no change, but among the metal oxides alone it was hardly better than predicting no change. Barriers for electrons failed the same check (1.6 eV off, no better than no change), and oxynitrides, the interface's own dipole and the other properties are unchecked.", "properties": {"barrier for holes": {"bar": "missed, with an error in a change of 0.63 eV, where 0.5 was allowed and predicting no change gives 1.03", "least_change_taken_as_resolved": "0.65 eV"}}, "failed": {"barrier for electrons": "an error in a change of 1.63 eV, against a bar of 0.50 and 1.60 for predicting no change"}}, "known_limit": "Against 12 measured cases on GaN and SiC, ten of this method's conduction edges were within about 0.8 eV, as often high as low. MgO's was about 3 eV too low, and that of an oxide of Al and Ti 1.5 eV too high. So a change in the barrier for electrons between insulators was no better than predicting none.", "caveats": ["By our own rule, a cell is partly crystallised if its cations' strongest Bragg peak is over half a perfect crystal's. Glassy ones have 0.15 to 0.4 of it, and some lie between.", "The hybrid's gaps of these glasses can miss those of real films by about 2 eV either way. Silica's is 9.9 eV against a measured 8.9 (Afanas'ev and Stesmans, 2000), and MgO's barriers on GaN are 2.3 eV for holes and 0.1 for electrons, against a measured 1.2 and 2.8 (Supardan and colleagues, 2019)."], "against_photoemission": "This very pair wasn't compared. In the check's SiO₂ on 4H-SiC, the insulator's conduction edge over the channel's valence edge is 0.13 eV above one group's measured value, and the barrier for holes is 0.88 eV above one group's measured value. This design may miss by another amount.", "quench_ps": 13.8, "partly_crystallised": false, "strongest_bragg_peak_of_the_cations": 0.254, "barriers_ev": {"electrons": 3.454, "holes": 3.802}, "r2scan_gap_at_one_k_point_ev": 2.969, "largest_force_left_ev_angstrom": 0.104, "structure_from_learned_potential": {"lattice_angstrom": [[9.228, 5.328, 0.0], [-9.228, 5.328, 0.0], [0.0, 0.0, 45.703]], "sites_fractional": [["Si", 0.9933, 0.5001, 0.6004], ["Si", 0.1632, 0.8372, 0.5998], ["Si", 0.9978, 0.0047, 0.6003], ["Si", 0.166, 0.3327, 0.5993], ["Si", 0.328, 0.667, 0.6024], ["Si", 0.3316, 0.1663, 0.597], ["Si", 0.4949, 0.4968, 0.5986], ["Si", 0.6634, 0.8277, 0.5986], ["Si", 0.5021, 0.0046, 0.6011], ["Si", 0.6647, 0.3359, 0.5978], ["Si", 0.8299, 0.6649, 0.5977], ["Si", 0.821, 0.1623, 0.602], ["C", 0.1626, 0.667, 0.5875], ["C", 0.3336, 0.9992, 0.5862], ["C", 0.1635, 0.166, 0.5847], ["C", 0.3303, 0.503, 0.586], ["C", 0.4964, 0.8332, 0.5877], ["C", 0.4985, 0.3336, 0.5843], ["C", 0.6623, 0.6622, 0.5849], ["C", 0.8289, 0.0004, 0.5868], ["C", 0.6636, 0.1679, 0.5855], ["C", 0.832, 0.5002, 0.584], ["C", 0.9964, 0.836, 0.5863], ["C", 0.9946, 0.3306, 0.5888], ["Si", 0.166, 0.6665, 0.5452], ["Si", 0.3339, 0.9997, 0.5446], ["Si", 0.1658, 0.1664, 0.5441], ["Si", 0.3329, 0.5011, 0.5447], ["Si", 0.4988, 0.8331, 0.5453], ["Si", 0.5, 0.3337, 0.5437], ["Si", 0.6656, 0.6654, 0.544], ["Si", 0.8327, 0.0006, 0.545], ["Si", 0.6662, 0.1666, 0.5445], ["Si", 0.8334, 0.4999, 0.5437], ["Si", 0.9996, 0.8342, 0.5446], ["Si", 0.9985, 0.3324, 0.5455], ["C", 0.1667, 0.5, 0.5309], ["C", 0.3333, 0.8333, 0.5309], ["C", 0.1667, 1.0, 0.5309], ["C", 0.3333, 0.3333, 0.5309], ["C", 0.5, 0.6667, 0.5309], ["C", 0.5, 0.1667, 0.5309], ["C", 0.6667, 0.5, 0.5309], ["C", 0.8333, 0.8333, 0.5309], ["C", 0.6667, 1.0, 0.5309], ["C", 0.8333, 0.3333, 0.5309], ["C", 0.0, 0.6667, 0.5309], ["C", 0.0, 0.1667, 0.5309], ["Si", 0.1667, 0.5, 0.4894], ["Si", 0.3333, 0.8333, 0.4894], ["Si", 0.1667, 1.0, 0.4894], ["Si", 0.3333, 0.3333, 0.4894], ["Si", 0.5, 0.6667, 0.4894], ["Si", 0.5, 0.1667, 0.4894], ["Si", 0.6667, 0.5, 0.4894], ["Si", 0.8333, 0.8333, 0.4894], ["Si", 0.6667, 1.0, 0.4894], ["Si", 0.8333, 0.3333, 0.4894], ["Si", 0.0, 0.6667, 0.4894], ["Si", 0.0, 0.1667, 0.4894], ["C", 0.1667, 0.6667, 0.4756], ["C", 0.3333, 0.0, 0.4756], ["C", 0.1667, 0.1667, 0.4756], ["C", 0.3333, 0.5, 0.4756], ["C", 0.5, 0.8333, 0.4756], ["C", 0.5, 0.3333, 0.4756], ["C", 0.6667, 0.6667, 0.4756], ["C", 0.8333, 0.0, 0.4756], ["C", 0.6667, 0.1667, 0.4756], ["C", 0.8333, 0.5, 0.4756], ["C", 0.0, 0.8333, 0.4756], ["C", 0.0, 0.3333, 0.4756], ["Si", 0.1667, 0.6667, 0.4343], ["Si", 0.3333, 0.0, 0.4343], ["Si", 0.1667, 0.1667, 0.4343], ["Si", 0.3333, 0.5, 0.4343], ["Si", 0.5, 0.8333, 0.4343], ["Si", 0.5, 0.3333, 0.4343], ["Si", 0.6667, 0.6667, 0.4343], ["Si", 0.8333, 0.0, 0.4343], ["Si", 0.6667, 0.1667, 0.4343], ["Si", 0.8333, 0.5, 0.4343], ["Si", 0.0, 0.8333, 0.4343], ["Si", 0.0, 0.3333, 0.4343], ["C", 1.0, 0.5, 0.4207], ["C", 0.1667, 0.8333, 0.4207], ["C", 0.0, 0.0, 0.4207], ["C", 0.1667, 0.3333, 0.4207], ["C", 0.3333, 0.6667, 0.4207], ["C", 0.3333, 0.1667, 0.4207], ["C", 0.5, 0.5, 0.4207], ["C", 0.6667, 0.8333, 0.4207], ["C", 0.5, 1.0, 0.4207], ["C", 0.6667, 0.3333, 0.4207], ["C", 0.8333, 0.6667, 0.4207], ["C", 0.8333, 0.1667, 0.4207], ["Si", 1.0, 0.5, 0.3792], ["Si", 0.1667, 0.8333, 0.3792], ["Si", 0.0, 0.0, 0.3792], ["Si", 0.1667, 0.3333, 0.3792], ["Si", 0.3333, 0.6667, 0.3792], ["Si", 0.3333, 0.1667, 0.3792], ["Si", 0.5, 0.5, 0.3792], ["Si", 0.6667, 0.8333, 0.3792], ["Si", 0.5, 1.0, 0.3792], ["Si", 0.6667, 0.3333, 0.3792], ["Si", 0.8333, 0.6667, 0.3792], ["Si", 0.8333, 0.1667, 0.3792], ["C", 0.1667, 0.6667, 0.3654], ["C", 0.3333, 0.0, 0.3654], ["C", 0.1667, 0.1667, 0.3654], ["C", 0.3333, 0.5, 0.3654], ["C", 0.5, 0.8333, 0.3654], ["C", 0.5, 0.3333, 0.3654], ["C", 0.6667, 0.6667, 0.3654], ["C", 0.8333, 0.0, 0.3654], ["C", 0.6667, 0.1667, 0.3654], ["C", 0.8333, 0.5, 0.3654], ["C", 0.0, 0.8333, 0.3654], ["C", 0.0, 0.3333, 0.3654], ["H", 0.1667, 0.6667, 0.342], ["H", 0.3333, 0.0, 0.342], ["H", 0.1667, 0.1667, 0.342], ["H", 0.3333, 0.5, 0.342], ["H", 0.5, 0.8333, 0.342], ["H", 0.5, 0.3333, 0.342], ["H", 0.6667, 0.6667, 0.342], ["H", 0.8333, 0.0, 0.342], ["H", 0.6667, 0.1667, 0.342], ["H", 0.8333, 0.5, 0.342], ["H", 0.0, 0.8333, 0.342], ["H", 0.0, 0.3333, 0.342], ["Si", 0.0092, 0.5087, 0.9996], ["Si", 0.1711, 0.8401, 0.0015], ["Si", 0.0015, 0.0033, 0.0005], ["Si", 0.1708, 0.3362, 0.0008], ["Si", 0.3302, 0.6682, 0.9986], ["Si", 0.335, 0.1683, 0.0009], ["Si", 0.508, 0.5042, 0.999], ["Si", 0.6715, 0.8374, 1.0], ["Si", 0.4998, 0.0047, 0.9992], ["Si", 0.6681, 0.3435, 0.9982], ["Si", 0.839, 0.6742, 0.0019], ["Si", 0.84, 0.1746, 0.999], ["C", 0.1701, 0.6726, 0.0145], ["C", 0.3369, 0.0042, 0.0154], ["C", 0.1681, 0.1685, 0.0138], ["C", 0.3392, 0.5052, 0.0124], ["C", 0.5013, 0.8359, 0.0114], ["C", 0.5013, 0.3363, 0.0137], ["C", 0.6695, 0.6705, 0.0145], ["C", 0.8356, 0.0061, 0.0138], ["C", 0.6697, 0.1734, 0.0112], ["C", 0.8384, 0.5045, 0.0127], ["C", 0.0046, 0.8392, 0.0149], ["C", 0.0046, 0.3397, 0.0136], ["Si", 0.1672, 0.6676, 0.0554], ["Si", 0.3341, 0.0007, 0.0557], ["Si", 0.1667, 0.1666, 0.0552], ["Si", 0.3349, 0.5013, 0.0545], ["Si", 0.4999, 0.8335, 0.0543], ["Si", 0.5003, 0.3338, 0.055], ["Si", 0.6667, 0.6671, 0.0553], ["Si", 0.8337, 0.0012, 0.055], ["Si", 0.667, 0.1681, 0.0541], ["Si", 0.8342, 0.5004, 0.0547], ["Si", 0.0009, 0.8344, 0.0557], ["Si", 0.0006, 0.3343, 0.055], ["C", 0.1667, 0.5, 0.0687], ["C", 0.3333, 0.8333, 0.0687], ["C", 0.1667, 1.0, 0.0687], ["C", 0.3333, 0.3333, 0.0687], ["C", 0.5, 0.6667, 0.0687], ["C", 0.5, 0.1667, 0.0687], ["C", 0.6667, 0.5, 0.0687], ["C", 0.8333, 0.8333, 0.0687], ["C", 0.6667, 1.0, 0.0687], ["C", 0.8333, 0.3333, 0.0687], ["C", 0.0, 0.6667, 0.0687], ["C", 0.0, 0.1667, 0.0687], ["Si", 0.1667, 0.5, 0.1102], ["Si", 0.3333, 0.8333, 0.1102], ["Si", 0.1667, 1.0, 0.1102], ["Si", 0.3333, 0.3333, 0.1102], ["Si", 0.5, 0.6667, 0.1102], ["Si", 0.5, 0.1667, 0.1102], ["Si", 0.6667, 0.5, 0.1102], ["Si", 0.8333, 0.8333, 0.1102], ["Si", 0.6667, 1.0, 0.1102], ["Si", 0.8333, 0.3333, 0.1102], ["Si", 0.0, 0.6667, 0.1102], ["Si", 0.0, 0.1667, 0.1102], ["C", 0.1667, 0.6667, 0.124], ["C", 0.3333, 0.0, 0.124], ["C", 0.1667, 0.1667, 0.124], ["C", 0.3333, 0.5, 0.124], ["C", 0.5, 0.8333, 0.124], ["C", 0.5, 0.3333, 0.124], ["C", 0.6667, 0.6667, 0.124], ["C", 0.8333, 0.0, 0.124], ["C", 0.6667, 0.1667, 0.124], ["C", 0.8333, 0.5, 0.124], ["C", 0.0, 0.8333, 0.124], ["C", 0.0, 0.3333, 0.124], ["Si", 0.1667, 0.6667, 0.1653], ["Si", 0.3333, 0.0, 0.1653], ["Si", 0.1667, 0.1667, 0.1653], ["Si", 0.3333, 0.5, 0.1653], ["Si", 0.5, 0.8333, 0.1653], ["Si", 0.5, 0.3333, 0.1653], ["Si", 0.6667, 0.6667, 0.1653], ["Si", 0.8333, 0.0, 0.1653], ["Si", 0.6667, 0.1667, 0.1653], ["Si", 0.8333, 0.5, 0.1653], ["Si", 0.0, 0.8333, 0.1653], ["Si", 0.0, 0.3333, 0.1653], ["C", 1.0, 0.5, 0.1789], ["C", 0.1667, 0.8333, 0.1789], ["C", 0.0, 0.0, 0.1789], ["C", 0.1667, 0.3333, 0.1789], ["C", 0.3333, 0.6667, 0.1789], ["C", 0.3333, 0.1667, 0.1789], ["C", 0.5, 0.5, 0.1789], ["C", 0.6667, 0.8333, 0.1789], ["C", 0.5, 1.0, 0.1789], ["C", 0.6667, 0.3333, 0.1789], ["C", 0.8333, 0.6667, 0.1789], ["C", 0.8333, 0.1667, 0.1789], ["Si", 1.0, 0.5, 0.2204], ["Si", 0.1667, 0.8333, 0.2204], ["Si", 0.0, 0.0, 0.2204], ["Si", 0.1667, 0.3333, 0.2204], ["Si", 0.3333, 0.6667, 0.2204], ["Si", 0.3333, 0.1667, 0.2204], ["Si", 0.5, 0.5, 0.2204], ["Si", 0.6667, 0.8333, 0.2204], ["Si", 0.5, 1.0, 0.2204], ["Si", 0.6667, 0.3333, 0.2204], ["Si", 0.8333, 0.6667, 0.2204], ["Si", 0.8333, 0.1667, 0.2204], ["C", 0.1667, 0.6667, 0.2342], ["C", 0.3333, 0.0, 0.2342], ["C", 0.1667, 0.1667, 0.2342], ["C", 0.3333, 0.5, 0.2342], ["C", 0.5, 0.8333, 0.2342], ["C", 0.5, 0.3333, 0.2342], ["C", 0.6667, 0.6667, 0.2342], ["C", 0.8333, 0.0, 0.2342], ["C", 0.6667, 0.1667, 0.2342], ["C", 0.8333, 0.5, 0.2342], ["C", 0.0, 0.8333, 0.2342], ["C", 0.0, 0.3333, 0.2342], ["H", 0.1667, 0.6667, 0.2576], ["H", 0.3333, 0.0, 0.2576], ["H", 0.1667, 0.1667, 0.2576], ["H", 0.3333, 0.5, 0.2576], ["H", 0.5, 0.8333, 0.2576], ["H", 0.5, 0.3333, 0.2576], ["H", 0.6667, 0.6667, 0.2576], ["H", 0.8333, 0.0, 0.2576], ["H", 0.6667, 0.1667, 0.2576], ["H", 0.8333, 0.5, 0.2576], ["H", 0.0, 0.8333, 0.2576], ["H", 0.0, 0.3333, 0.2576], ["Si", 0.8196, 0.5012, 0.6478], ["O", 0.1163, 0.5423, 0.733], ["O", 0.1871, 0.8585, 0.9655], ["O", 0.0861, 0.4262, 0.7839], ["Si", 0.2915, 0.8782, 0.7913], ["O", 0.8173, 0.4972, 0.8219], ["O", 0.1495, 0.3215, 0.8285], ["O", 0.8577, 0.1859, 0.9636], ["O", 0.7894, 0.6711, 0.8678], ["O", 0.6838, 0.525, 0.9215], ["O", 0.293, 0.8685, 0.8265], ["B", 0.1769, 0.8666, 0.6641], ["O", 0.9602, 0.0839, 0.8552], ["O", 0.0198, 0.5279, 0.8649], ["Si", 0.3269, 0.0032, 0.9514], ["O", 0.5842, 0.1489, 0.7333], ["B", 0.2158, 0.242, 0.7417], ["O", 0.1912, 0.3317, 0.6345], ["Si", 0.2616, 0.6587, 0.6726], ["O", 0.4732, 0.0048, 0.9636], ["O", 0.1632, 0.8621, 0.6345], ["O", 0.212, 0.716, 0.7781], ["O", 0.7445, 0.3509, 0.87], ["B", 0.6786, 0.5375, 0.7464], ["O", 0.7158, 0.018, 0.8268], ["B", 0.6327, 0.4725, 0.949], ["O", 0.6816, 0.3554, 0.6338], ["O", 0.952, 0.2717, 0.7137], ["O", 0.4262, 0.2058, 0.7791], ["O", 0.6673, 0.3772, 0.963], ["Si", 0.3306, 0.3227, 0.6465], ["O", 0.319, 0.2843, 0.6803], ["B", 0.2969, 0.8923, 0.8557], ["O", 0.2319, 0.1386, 0.7266], ["Si", 0.7127, 0.2337, 0.8951], ["Si", 0.7019, 0.5594, 0.7015], ["O", 0.1753, 0.3282, 0.9659], ["O", 0.1836, 0.7557, 0.6774], ["O", 0.6919, 0.2743, 0.7825], ["Si", 0.7249, 0.7505, 0.8471], ["O", 0.9825, 0.983, 0.9645], ["O", 0.4731, 0.47, 0.6343], ["O", 0.9245, 0.534, 0.7694], ["B", 0.1621, 0.3302, 0.9366], ["O", 0.9022, 0.3135, 0.8281], ["O", 0.3175, 0.6685, 0.6385], ["Si", 0.3227, 0.3887, 0.8869], ["O", 0.8176, 0.2987, 0.923], ["O", 0.1978, 0.2189, 0.7711], ["O", 0.9809, 0.1156, 0.6823], ["Si", 0.2897, 0.1311, 0.6946], ["O", 0.8349, 0.8119, 0.9176], ["B", 0.9555, 0.0046, 0.664], ["O", 0.2982, 0.6559, 0.963], ["O", 0.4905, 0.4473, 0.8756], ["Si", 0.1294, 0.1793, 0.8452], ["O", 0.538, 0.5069, 0.9635], ["Si", 0.7993, 0.9774, 0.802], ["Si", 0.0887, 0.6462, 0.8912], ["B", 0.5273, 0.8189, 0.7039], ["O", 0.2026, 0.1141, 0.823], ["O", 0.2069, 0.7897, 0.8748], ["O", 0.9663, 0.5029, 0.6362], ["O", 0.7187, 0.9174, 0.7714], ["Si", 0.0186, 0.2991, 0.8076], ["O", 0.1977, 0.9544, 0.7813], ["Si", 0.7758, 0.4498, 0.7881], ["O", 0.7778, 0.6603, 0.7308], ["O", 0.7977, 0.5087, 0.6825], ["O", 0.3989, 0.0246, 0.8671], ["O", 0.287, 0.3882, 0.9208], ["B", 0.9029, 0.2584, 0.9374], ["O", 0.3293, 0.1468, 0.9651], ["B", 0.5622, 0.1414, 0.7035], ["O", 0.004, 0.0311, 0.6355], ["Si", 0.8104, 0.6604, 0.9029], ["O", 0.5601, 0.6315, 0.8377], ["O", 0.6966, 0.8392, 0.9644], ["O", 0.037, 0.5263, 0.9637], ["O", 0.6277, 0.6248, 0.6804], ["O", 0.6637, 0.801, 0.6331], ["O", 0.2153, 0.3566, 0.7286], ["B", 0.4174, 0.0625, 0.896], ["O", 0.8126, 0.843, 0.8177], ["B", 0.7081, 0.9366, 0.7424], ["O", 0.7448, 0.1118, 0.8822], ["O", 0.4579, 0.9833, 0.7791], ["B", 0.4678, 0.5427, 0.8583], ["O", 0.3356, 0.1844, 0.6322], ["O", 0.0304, 0.286, 0.924], ["O", 0.6284, 0.8728, 0.6821], ["Si", 0.5382, 0.1523, 0.7679], ["O", 0.3882, 0.7259, 0.6971], ["Si", 0.7864, 0.0274, 0.8591], ["O", 0.9607, 0.661, 0.9063], ["O", 0.6579, 0.1404, 0.6825], ["B", 0.6527, 0.1062, 0.653], ["B", 0.9132, 0.1318, 0.7069], ["O", 0.9421, 0.1338, 0.7945], ["O", 0.7121, 0.8614, 0.8697], ["Si", 0.2548, 0.124, 0.7889], ["Si", 0.0866, 0.5592, 0.7668], ["O", 0.8232, 0.6436, 0.6333], ["O", 0.2199, 0.2259, 0.8753], ["O", 0.5916, 0.4348, 0.7251], ["O", 0.3094, 0.9957, 0.9165], ["O", 0.1657, 0.4897, 0.6818], ["Si", 0.8741, 0.4267, 0.8465], ["O", 0.5477, 0.169, 0.9059], ["O", 0.783, 0.1478, 0.6378], ["O", 0.8439, 0.6977, 0.9665], ["O", 0.168, 0.6138, 0.9185], ["O", 0.3342, 0.5245, 0.8666], ["Si", 0.84, 0.8374, 0.9519], ["Si", 0.1136, 0.4136, 0.714], ["O", 0.1753, 0.978, 0.6792], ["O", 0.4394, 0.1309, 0.6928], ["O", 0.524, 0.0272, 0.6372], ["O", 0.8682, 0.8639, 0.6726], ["Si", 0.6968, 0.7859, 0.6667], ["B", 0.167, 0.6026, 0.9482], ["O", 0.8246, 0.0209, 0.7249], ["O", 0.5688, 0.8554, 0.732], ["O", 0.6758, 0.5137, 0.7754]]}, "structure_after_r2scan": {"lattice_angstrom": [[9.228, 5.328, 0.0], [-9.228, 5.328, 0.0], [0.0, 0.0, 45.703]], "sites_fractional": [["Si", 0.9939, 0.4983, 0.6001], ["Si", 0.1633, 0.8346, 0.5997], ["Si", 0.9979, 0.0021, 0.6003], ["Si", 0.1657, 0.3305, 0.5993], ["Si", 0.3275, 0.6642, 0.6022], ["Si", 0.3314, 0.1642, 0.597], ["Si", 0.4943, 0.4946, 0.5987], ["Si", 0.6638, 0.8253, 0.5988], ["Si", 0.5022, 0.0024, 0.601], ["Si", 0.6646, 0.3339, 0.5978], ["Si", 0.8299, 0.6629, 0.5977], ["Si", 0.8215, 0.1604, 0.6018], ["C", 0.1629, 0.6653, 0.5874], ["C", 0.3335, 0.9973, 0.5863], ["C", 0.1632, 0.164, 0.5847], ["C", 0.33, 0.5011, 0.586], ["C", 0.4968, 0.8311, 0.588], ["C", 0.4984, 0.3317, 0.5844], ["C", 0.6622, 0.6604, 0.585], ["C", 0.8289, 0.9981, 0.5869], ["C", 0.6636, 0.1664, 0.5855], ["C", 0.8319, 0.4984, 0.584], ["C", 0.9965, 0.8338, 0.5863], ["C", 0.9948, 0.329, 0.5887], ["Si", 0.166, 0.6662, 0.5452], ["Si", 0.3339, 0.9994, 0.5447], ["Si", 0.1657, 0.166, 0.5441], ["Si", 0.3329, 0.5008, 0.5448], ["Si", 0.4989, 0.8328, 0.5454], ["Si", 0.5002, 0.3335, 0.5439], ["Si", 0.6655, 0.6649, 0.5441], ["Si", 0.8327, 0.0002, 0.5451], ["Si", 0.6661, 0.1664, 0.5445], ["Si", 0.8333, 0.4997, 0.5438], ["Si", 0.9994, 0.8338, 0.5447], ["Si", 0.9986, 0.3321, 0.5455], ["C", 0.1667, 0.5, 0.5309], ["C", 0.3333, 0.8333, 0.5309], ["C", 0.1667, 1.0, 0.5309], ["C", 0.3333, 0.3333, 0.5309], ["C", 0.5, 0.6667, 0.5309], ["C", 0.5, 0.1667, 0.5309], ["C", 0.6667, 0.5, 0.5309], ["C", 0.8333, 0.8333, 0.5309], ["C", 0.6667, 1.0, 0.5309], ["C", 0.8333, 0.3333, 0.5309], ["C", 0.0, 0.6667, 0.5309], ["C", 0.0, 0.1667, 0.5309], ["Si", 0.1667, 0.5, 0.4894], ["Si", 0.3333, 0.8333, 0.4894], ["Si", 0.1667, 1.0, 0.4894], ["Si", 0.3333, 0.3333, 0.4894], ["Si", 0.5, 0.6667, 0.4894], ["Si", 0.5, 0.1667, 0.4894], ["Si", 0.6667, 0.5, 0.4894], ["Si", 0.8333, 0.8333, 0.4894], ["Si", 0.6667, 1.0, 0.4894], ["Si", 0.8333, 0.3333, 0.4894], ["Si", 0.0, 0.6667, 0.4894], ["Si", 0.0, 0.1667, 0.4894], ["C", 0.1667, 0.6667, 0.4756], ["C", 0.3333, 0.0, 0.4756], ["C", 0.1667, 0.1667, 0.4756], ["C", 0.3333, 0.5, 0.4756], ["C", 0.5, 0.8333, 0.4756], ["C", 0.5, 0.3333, 0.4756], ["C", 0.6667, 0.6667, 0.4756], ["C", 0.8333, 0.0, 0.4756], ["C", 0.6667, 0.1667, 0.4756], ["C", 0.8333, 0.5, 0.4756], ["C", 0.0, 0.8333, 0.4756], ["C", 0.0, 0.3333, 0.4756], ["Si", 0.1667, 0.6667, 0.4343], ["Si", 0.3333, 0.0, 0.4343], ["Si", 0.1667, 0.1667, 0.4343], ["Si", 0.3333, 0.5, 0.4343], ["Si", 0.5, 0.8333, 0.4343], ["Si", 0.5, 0.3333, 0.4343], ["Si", 0.6667, 0.6667, 0.4343], ["Si", 0.8333, 0.0, 0.4343], ["Si", 0.6667, 0.1667, 0.4343], ["Si", 0.8333, 0.5, 0.4343], ["Si", 0.0, 0.8333, 0.4343], ["Si", 0.0, 0.3333, 0.4343], ["C", 1.0, 0.5, 0.4207], ["C", 0.1667, 0.8333, 0.4207], ["C", 0.0, 0.0, 0.4207], ["C", 0.1667, 0.3333, 0.4207], ["C", 0.3333, 0.6667, 0.4207], ["C", 0.3333, 0.1667, 0.4207], ["C", 0.5, 0.5, 0.4207], ["C", 0.6667, 0.8333, 0.4207], ["C", 0.5, 1.0, 0.4207], ["C", 0.6667, 0.3333, 0.4207], ["C", 0.8333, 0.6667, 0.4207], ["C", 0.8333, 0.1667, 0.4207], ["Si", 1.0, 0.5, 0.3792], ["Si", 0.1667, 0.8333, 0.3792], ["Si", 0.0, 0.0, 0.3792], ["Si", 0.1667, 0.3333, 0.3792], ["Si", 0.3333, 0.6667, 0.3792], ["Si", 0.3333, 0.1667, 0.3792], ["Si", 0.5, 0.5, 0.3792], ["Si", 0.6667, 0.8333, 0.3792], ["Si", 0.5, 1.0, 0.3792], ["Si", 0.6667, 0.3333, 0.3792], ["Si", 0.8333, 0.6667, 0.3792], ["Si", 0.8333, 0.1667, 0.3792], ["C", 0.1667, 0.6667, 0.3654], ["C", 0.3333, 0.0, 0.3654], ["C", 0.1667, 0.1667, 0.3654], ["C", 0.3333, 0.5, 0.3654], ["C", 0.5, 0.8333, 0.3654], ["C", 0.5, 0.3333, 0.3654], ["C", 0.6667, 0.6667, 0.3654], ["C", 0.8333, 0.0, 0.3654], ["C", 0.6667, 0.1667, 0.3654], ["C", 0.8333, 0.5, 0.3654], ["C", 0.0, 0.8333, 0.3654], ["C", 0.0, 0.3333, 0.3654], ["H", 0.1667, 0.6667, 0.342], ["H", 0.3333, 0.0, 0.342], ["H", 0.1667, 0.1667, 0.342], ["H", 0.3333, 0.5, 0.342], ["H", 0.5, 0.8333, 0.342], ["H", 0.5, 0.3333, 0.342], ["H", 0.6667, 0.6667, 0.342], ["H", 0.8333, 0.0, 0.342], ["H", 0.6667, 0.1667, 0.342], ["H", 0.8333, 0.5, 0.342], ["H", 0.0, 0.8333, 0.342], ["H", 0.0, 0.3333, 0.342], ["Si", 0.0079, 0.5056, 0.9998], ["Si", 0.1699, 0.8376, 0.0017], ["Si", 0.0003, 0.0005, 0.0005], ["Si", 0.1706, 0.3349, 0.0008], ["Si", 0.3295, 0.6657, 0.9989], ["Si", 0.3346, 0.166, 0.0007], ["Si", 0.5071, 0.5017, 0.9993], ["Si", 0.6711, 0.8349, 0.9999], ["Si", 0.4992, 0.0019, 0.9994], ["Si", 0.6675, 0.3404, 0.9985], ["Si", 0.8382, 0.6715, 0.0021], ["Si", 0.8395, 0.1715, 0.9993], ["C", 0.1692, 0.6705, 0.0145], ["C", 0.3363, 0.0021, 0.0154], ["C", 0.1676, 0.1668, 0.0134], ["C", 0.3387, 0.5032, 0.0126], ["C", 0.5011, 0.8337, 0.0114], ["C", 0.5003, 0.3336, 0.0138], ["C", 0.6688, 0.6683, 0.0146], ["C", 0.8348, 0.0037, 0.0139], ["C", 0.6693, 0.1708, 0.0112], ["C", 0.8378, 0.5022, 0.0128], ["C", 0.0039, 0.837, 0.015], ["C", 0.004, 0.3371, 0.0137], ["Si", 0.167, 0.6673, 0.0553], ["Si", 0.3339, 0.0004, 0.0557], ["Si", 0.1665, 0.1661, 0.055], ["Si", 0.3349, 0.501, 0.0545], ["Si", 0.4999, 0.8331, 0.0542], ["Si", 0.4999, 0.3332, 0.0549], ["Si", 0.6665, 0.6668, 0.0553], ["Si", 0.8336, 0.0008, 0.055], ["Si", 0.6668, 0.1676, 0.0541], ["Si", 0.8342, 0.5001, 0.0547], ["Si", 0.0009, 0.8342, 0.0556], ["Si", 0.0005, 0.334, 0.0549], ["C", 0.1667, 0.5, 0.0687], ["C", 0.3333, 0.8333, 0.0687], ["C", 0.1667, 1.0, 0.0687], ["C", 0.3333, 0.3333, 0.0687], ["C", 0.5, 0.6667, 0.0687], ["C", 0.5, 0.1667, 0.0687], ["C", 0.6667, 0.5, 0.0687], ["C", 0.8333, 0.8333, 0.0687], ["C", 0.6667, 1.0, 0.0687], ["C", 0.8333, 0.3333, 0.0687], ["C", 0.0, 0.6667, 0.0687], ["C", 0.0, 0.1667, 0.0687], ["Si", 0.1667, 0.5, 0.1102], ["Si", 0.3333, 0.8333, 0.1102], ["Si", 0.1667, 1.0, 0.1102], ["Si", 0.3333, 0.3333, 0.1102], ["Si", 0.5, 0.6667, 0.1102], ["Si", 0.5, 0.1667, 0.1102], ["Si", 0.6667, 0.5, 0.1102], ["Si", 0.8333, 0.8333, 0.1102], ["Si", 0.6667, 1.0, 0.1102], ["Si", 0.8333, 0.3333, 0.1102], ["Si", 0.0, 0.6667, 0.1102], ["Si", 0.0, 0.1667, 0.1102], ["C", 0.1667, 0.6667, 0.124], ["C", 0.3333, 0.0, 0.124], ["C", 0.1667, 0.1667, 0.124], ["C", 0.3333, 0.5, 0.124], ["C", 0.5, 0.8333, 0.124], ["C", 0.5, 0.3333, 0.124], ["C", 0.6667, 0.6667, 0.124], ["C", 0.8333, 0.0, 0.124], ["C", 0.6667, 0.1667, 0.124], ["C", 0.8333, 0.5, 0.124], ["C", 0.0, 0.8333, 0.124], ["C", 0.0, 0.3333, 0.124], ["Si", 0.1667, 0.6667, 0.1653], ["Si", 0.3333, 0.0, 0.1653], ["Si", 0.1667, 0.1667, 0.1653], ["Si", 0.3333, 0.5, 0.1653], ["Si", 0.5, 0.8333, 0.1653], ["Si", 0.5, 0.3333, 0.1653], ["Si", 0.6667, 0.6667, 0.1653], ["Si", 0.8333, 0.0, 0.1653], ["Si", 0.6667, 0.1667, 0.1653], ["Si", 0.8333, 0.5, 0.1653], ["Si", 0.0, 0.8333, 0.1653], ["Si", 0.0, 0.3333, 0.1653], ["C", 1.0, 0.5, 0.1789], ["C", 0.1667, 0.8333, 0.1789], ["C", 0.0, 0.0, 0.1789], ["C", 0.1667, 0.3333, 0.1789], ["C", 0.3333, 0.6667, 0.1789], ["C", 0.3333, 0.1667, 0.1789], ["C", 0.5, 0.5, 0.1789], ["C", 0.6667, 0.8333, 0.1789], ["C", 0.5, 1.0, 0.1789], ["C", 0.6667, 0.3333, 0.1789], ["C", 0.8333, 0.6667, 0.1789], ["C", 0.8333, 0.1667, 0.1789], ["Si", 1.0, 0.5, 0.2204], ["Si", 0.1667, 0.8333, 0.2204], ["Si", 0.0, 0.0, 0.2204], ["Si", 0.1667, 0.3333, 0.2204], ["Si", 0.3333, 0.6667, 0.2204], ["Si", 0.3333, 0.1667, 0.2204], ["Si", 0.5, 0.5, 0.2204], ["Si", 0.6667, 0.8333, 0.2204], ["Si", 0.5, 1.0, 0.2204], ["Si", 0.6667, 0.3333, 0.2204], ["Si", 0.8333, 0.6667, 0.2204], ["Si", 0.8333, 0.1667, 0.2204], ["C", 0.1667, 0.6667, 0.2342], ["C", 0.3333, 0.0, 0.2342], ["C", 0.1667, 0.1667, 0.2342], ["C", 0.3333, 0.5, 0.2342], ["C", 0.5, 0.8333, 0.2342], ["C", 0.5, 0.3333, 0.2342], ["C", 0.6667, 0.6667, 0.2342], ["C", 0.8333, 0.0, 0.2342], ["C", 0.6667, 0.1667, 0.2342], ["C", 0.8333, 0.5, 0.2342], ["C", 0.0, 0.8333, 0.2342], ["C", 0.0, 0.3333, 0.2342], ["H", 0.1667, 0.6667, 0.2576], ["H", 0.3333, 0.0, 0.2576], ["H", 0.1667, 0.1667, 0.2576], ["H", 0.3333, 0.5, 0.2576], ["H", 0.5, 0.8333, 0.2576], ["H", 0.5, 0.3333, 0.2576], ["H", 0.6667, 0.6667, 0.2576], ["H", 0.8333, 0.0, 0.2576], ["H", 0.6667, 0.1667, 0.2576], ["H", 0.8333, 0.5, 0.2576], ["H", 0.0, 0.8333, 0.2576], ["H", 0.0, 0.3333, 0.2576], ["Si", 0.8214, 0.4983, 0.6475], ["O", 0.1221, 0.529, 0.7339], ["O", 0.1856, 0.8553, 0.9657], ["O", 0.0903, 0.4079, 0.7846], ["Si", 0.2978, 0.8614, 0.7918], ["O", 0.817, 0.4792, 0.8223], ["O", 0.1477, 0.2969, 0.8292], ["O", 0.8585, 0.1792, 0.9639], ["O", 0.7876, 0.6554, 0.8683], ["O", 0.681, 0.5183, 0.9218], ["O", 0.2984, 0.8516, 0.827], ["B", 0.1784, 0.8582, 0.664], ["O", 0.9566, 0.0581, 0.8554], ["O", 0.0157, 0.5098, 0.866], ["Si", 0.3263, 0.9983, 0.9516], ["O", 0.5806, 0.1334, 0.7331], ["B", 0.2159, 0.2251, 0.7418], ["O", 0.1901, 0.3274, 0.6346], ["Si", 0.2609, 0.6492, 0.6725], ["O", 0.4717, 0.9994, 0.9639], ["O", 0.1626, 0.8539, 0.6346], ["O", 0.2204, 0.6982, 0.7792], ["O", 0.7407, 0.3272, 0.8695], ["B", 0.6864, 0.5295, 0.7466], ["O", 0.7145, 0.0003, 0.8271], ["B", 0.6301, 0.4665, 0.9494], ["O", 0.6825, 0.3529, 0.6339], ["O", 0.9519, 0.2626, 0.7141], ["O", 0.4262, 0.1883, 0.7797], ["O", 0.6663, 0.3726, 0.9632], ["Si", 0.3294, 0.3189, 0.6466], ["O", 0.3171, 0.2784, 0.6803], ["B", 0.299, 0.8739, 0.8562], ["O", 0.2389, 0.128, 0.7264], ["Si", 0.7152, 0.2152, 0.8953], ["Si", 0.7071, 0.5543, 0.7017], ["O", 0.1805, 0.336, 0.9659], ["O", 0.1829, 0.7462, 0.6775], ["O", 0.694, 0.2607, 0.782], ["Si", 0.719, 0.7291, 0.8472], ["O", 0.9815, 0.9786, 0.9645], ["O", 0.4715, 0.4666, 0.6345], ["O", 0.9319, 0.5197, 0.7707], ["B", 0.1636, 0.3162, 0.9368], ["O", 0.9044, 0.2964, 0.8286], ["O", 0.3157, 0.6609, 0.6384], ["Si", 0.3202, 0.3591, 0.8868], ["O", 0.8233, 0.2887, 0.9224], ["O", 0.1944, 0.1956, 0.7711], ["O", 0.9806, 0.107, 0.6827], ["Si", 0.2949, 0.1265, 0.6939], ["O", 0.8375, 0.8049, 0.9175], ["B", 0.9556, 0.9974, 0.664], ["O", 0.297, 0.6518, 0.9632], ["O", 0.4865, 0.416, 0.8748], ["Si", 0.1255, 0.1526, 0.8452], ["O", 0.5364, 0.5022, 0.9637], ["Si", 0.7964, 0.9579, 0.8021], ["Si", 0.0854, 0.6313, 0.8916], ["B", 0.5277, 0.8084, 0.7039], ["O", 0.1987, 0.0889, 0.8227], ["O", 0.1995, 0.7746, 0.8746], ["O", 0.9681, 0.5007, 0.6361], ["O", 0.7186, 0.8999, 0.7714], ["Si", 0.0192, 0.2796, 0.8081], ["O", 0.2015, 0.9339, 0.7812], ["Si", 0.7802, 0.4358, 0.7882], ["O", 0.7859, 0.6532, 0.7312], ["O", 0.8028, 0.505, 0.6824], ["O", 0.4065, 0.002, 0.8681], ["O", 0.2863, 0.3591, 0.9208], ["B", 0.9055, 0.2465, 0.9375], ["O", 0.3298, 0.143, 0.9649], ["B", 0.5646, 0.134, 0.7031], ["O", 0.0043, 0.0249, 0.6357], ["Si", 0.8106, 0.6512, 0.9035], ["O", 0.5558, 0.6066, 0.838], ["O", 0.6968, 0.8349, 0.9642], ["O", 0.0358, 0.5199, 0.9639], ["O", 0.6306, 0.6187, 0.681], ["O", 0.6651, 0.7961, 0.6333], ["O", 0.213, 0.3395, 0.7292], ["B", 0.4211, 0.0446, 0.8966], ["O", 0.8069, 0.8217, 0.8179], ["B", 0.7079, 0.9231, 0.7425], ["O", 0.7482, 0.0925, 0.8832], ["O", 0.4637, 0.9693, 0.7796], ["B", 0.4642, 0.5147, 0.8584], ["O", 0.3349, 0.1812, 0.6323], ["O", 0.0308, 0.2665, 0.9242], ["O", 0.6296, 0.8643, 0.6824], ["Si", 0.5395, 0.1373, 0.7679], ["O", 0.3887, 0.718, 0.6967], ["Si", 0.7839, 0.0062, 0.8594], ["O", 0.9591, 0.6483, 0.907], ["O", 0.6608, 0.1315, 0.6826], ["B", 0.6542, 0.1011, 0.6528], ["B", 0.9121, 0.1224, 0.7073], ["O", 0.9399, 0.1144, 0.7951], ["O", 0.7035, 0.8392, 0.8695], ["Si", 0.2538, 0.1024, 0.7888], ["Si", 0.0932, 0.5429, 0.7679], ["O", 0.8236, 0.6403, 0.6334], ["O", 0.2162, 0.1966, 0.8752], ["O", 0.5973, 0.4284, 0.7252], ["O", 0.3101, 0.9861, 0.9166], ["O", 0.1682, 0.4801, 0.6823], ["Si", 0.8729, 0.4077, 0.8468], ["O", 0.5518, 0.1489, 0.9069], ["O", 0.7839, 0.1439, 0.6376], ["O", 0.8426, 0.6932, 0.9666], ["O", 0.1664, 0.6, 0.9186], ["O", 0.3312, 0.4966, 0.8674], ["Si", 0.84, 0.8326, 0.9518], ["Si", 0.1158, 0.4009, 0.7142], ["O", 0.1812, 0.9716, 0.6792], ["O", 0.4481, 0.1345, 0.6917], ["O", 0.5249, 0.0237, 0.6372], ["O", 0.8695, 0.8567, 0.6727], ["Si", 0.6983, 0.7785, 0.6666], ["B", 0.1658, 0.5939, 0.9485], ["O", 0.8237, 0.0123, 0.7255], ["O", 0.5685, 0.8409, 0.7321], ["O", 0.6841, 0.5036, 0.7755]]}, "definitions": "The barrier for holes is the channel's valence edge less the insulator's, and that for electrons is the insulator's conduction edge less the channel's. By our own rule, the glass's valence edge passes over one filled level for every 20 anions, which in oxides usually puts it 0.2 to 0.7 eV under the highest, and with nitrogen can put it further. Its conduction edge passes over up to as many empty levels that are spread over fewer than ten atoms.", "run_times": ["r²SCAN and HSE06 on the channel's crystal (8 atoms): 8 s on 16 vCPUs (Intel Xeon).", "melt, quench and vibrations of the glass with PET-MAD, 6 runs (126 atoms): 2,717 to 3,313 s each on 4 vCPUs (AMD EPYC).", "r²SCAN relaxation of the glass in the DFT code, 6 runs (126 atoms): 132 to 753 s each on 16 vCPUs (AMD EPYC, Intel Xeon).", "levels of the glass in the DFT code, once with HSE06 and twice with dielectric-dependent PBE0, 6 runs (126 atoms): 256 to 640 s each on 16 vCPUs (AMD EPYC, Intel Xeon).", "melt and quench of the insulator on the channel with PET-MAD, 10 runs (292 atoms): 776 to 1,796 s each on 16 vCPUs (AMD EPYC, Intel Xeon).", "r²SCAN relaxation of the stack in the DFT code, 10 runs (388 atoms): 142 to 260 s each on 16 vCPUs (AMD EPYC, Intel Xeon)."]}